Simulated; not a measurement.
{"formula": "La4Rh2Cu", "space_group": "Cm", "property": "orbital make-up of the electronic states", "method": {"name": "r²SCAN, with Löwdin's projections of the states", "program": "our DFT code", "known_error": "In our tests on 61 crystals, our DFT code and VASP agreed within 0.05 eV on a centre and 1 point on a share nine times in ten, but another choice of orbitals often changes a share by 10 to 60% of itself, and typically moves a centre by 0.1 eV, or by 0.3 for an early metal's d and 0.7 for a metal's p."}, "notes": ["Our DFT code projects the states on free atoms' orbitals, made orthogonal by Löwdin's method, and our own script averages over energy, so counts and shares are approximate.", "A shell's centre is the mean energy of the middle 80% of its filled states, over all its element's atoms, and its marks are the means around their 10% and 90% points. Its count includes its share of the bonds, so a formally empty shell has one too.", "Energies are from the Fermi level, and states are counted down to −12 eV, or −17 for La 5d. A shell may have gaps between its marks, so its centre is a mean and needn't be a level. Weight in a distant band can pull a mark far out, and the centre too.", "Densities of states are of both spins, and are converged to about 5%, except beside narrow peaks and in dips. Those at the Fermi level are averaged over about 0.1 eV, so beside a steep edge they take in its tail.", "The rest of the states lies in shells that aren't named, such as most elements' outer s, or in no orbital, as between the atoms. Most metals' empty p shells aren't projected on, so their neighbours' counts and shares take in part of that weight.", "The d shell of La is wide enough to take in part of the neighbours' states, so its weight in the filled states and at the Fermi level can be too high.", "The f shell of La is empty in the free atom, so its count is mixed in from other states, and its weight in the filled states and at the Fermi level depends much on the projection."], "structure": {"cell": {"a": 11.806, "b": 8.996, "c": 7.736, "beta": 110.27}, "sites": [["La", "2a", 0, 0, 0], ["La", "2a", 0.0041, 0, 0.5167], ["La", "2a", 0.4946, 0, 0.9937], ["La", "2a", 0.5077, 0, 0.5209], ["La", "4b", 0.232, 0.238, 0.8774], ["La", "4b", 0.246, 0.2353, 0.3836], ["Rh", "2a", 0.271, 0, 0.6419], ["Rh", "2a", 0.2802, 0, 0.1572], ["Rh", "4b", 0.4631, 0.2535, 0.7365], ["Cu", "2a", 0.7818, 0, 0.1573], ["Cu", "2a", 0.7902, 0, 0.648]], "relaxed_in": "r²SCAN", "starting_structure": "a calculated one from the Alexandria database"}, "values": {"filled_shells": {"La 5d": {"electrons_per_atom": 2.2, "centre_eV": -1.89, "lower_mark_eV": -3.6, "upper_mark_eV": -0.2}, "La 4f": {"electrons_per_atom": 0.2, "centre_eV": -1.95, "lower_mark_eV": -3.3, "upper_mark_eV": -0.2}, "Rh 4d": {"electrons_per_atom": 8.3, "centre_eV": -2.54, "lower_mark_eV": -3.4, "upper_mark_eV": -1.8}, "Cu 3d": {"electrons_per_atom": 9.7, "centre_eV": -3.26, "lower_mark_eV": -3.5, "upper_mark_eV": -2.7}}, "states_at_the_fermi_level_per_eV_per_atom": 0.74, "mean_states_per_eV_per_atom_in_ranges_from_the_fermi_level": {"−1.5 to 0 eV": 0.6, "−0.3 to 0 eV": 0.77, "0 to 0.3 eV": 0.75, "0 to 1.5 eV": 1.13}, "shares_at_the_fermi_level_percent": {"La 5d": 69, "Rh 4d": 7, "La 4f": 6, "Cu 3d": 1, "the rest": 18}, "states_at_the_fermi_level_per_eV_per_atom_of_its_element": {"La 5d": 0.89, "La 4f": 0.075, "Rh 4d": 0.17, "Cu 3d": 0.059}}, "ground_state": {"method": "r²SCAN", "program": "our DFT code", "energy_above_hull_meV_per_atom": 47, "magnetic_order": "none"}, "notes_on_the_results": {"notes": ["Within 1.5 eV of the Fermi level the density of states, per eV and atom and averaged over about 0.1 eV, is highest (1.43) at the upper end of that range. Within 1.5 eV of the Fermi level it is lowest (0.33) at −1.15 eV."]}, "run_times": {"this_property": ["Our DFT code, r²SCAN single point with density of states (14 atoms, 5×5×5 k-mesh, 900-point k-mesh for the density of states): 4.8 min on 16 vCPUs (Intel Xeon)."]}}